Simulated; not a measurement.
{"formula": "La3PdPt2In3", "space_group": "P-62m", "property": "optical response and colour of a metal", "method": {"name": "r²SCAN", "program": "dft", "known_error": "In our tests on 21 metals, its reflectance near 633 nm missed the measured one by 4 percentage points in the median, but by 19 to 28 in copper, TiN and AuAl₂, and in an earlier test by 38 in VN."}, "notes": ["The spectrum is that of independent particles, without local fields or spin–orbit coupling. The free electrons' damping isn't calculated, but taken as 0.1 eV. The transitions between bands are smeared by 0.1 eV, and their lifetimes, which would smooth peaks and dips, are left out.", "A reflectance is a flat surface's at normal incidence, and the colour is that of its mirror reflection in daylight. They and ε are means over polarisations. The film is free-standing and has that mean ε, and the sunlight is AM1.5G. The sphere is far smaller than the wavelength, and a value for a range is a mean over photon energy. The dip is the lowest clear local minimum from 390 to 750 nm, and its place is only rough.", "r²SCAN misplaces the f levels of La, so the transitions from or to them are unreliable.", "The lowest plasmon is taken as the first energy at which ε₁ rises through zero with an ε₂ under 2, or under 5 if that zero is sharp. The strongest peak of energy loss can lie far higher. Over 8 eV ε₁ often grazes zero, so the plasmon can be many eV wide, and another zero could have counted. Its energy hasn't been tested against measurement."], "values": {"unscreened_plasma_energy_of_free_electrons_eV": 3.45, "least_unscreened_plasma_energy_over_polarisations_eV": 2.89, "polarisation_of_plasmon_and_onset": "along c", "lowest_plasmon_eV": 12.17, "interband_onset_eV": null, "reflectance_percent": {"450 nm": 42, "550 nm": 51, "633 nm": 57, "650 nm": 57}, "permittivity_at_633_nm": {"ε1": -4.4, "ε2": 19}, "dip_in_reflectance": {"wavelength_nm": 420, "reflectance_percent": 41}, "interband_ε2": {"0.5 eV": 52, "0.75 eV": 27, "1 eV": 22, "1.25 eV": 26, "1.5 eV": 27, "2 eV": 18, "3 eV": 11, "5 eV": 7.8}, "plasmonic_quality_−ε1/ε2_at_633_nm": 0.23, "colour_CIELAB": {"L*": 77, "a*": 2, "b*": 9, "C*": 9}, "sunlight_absorbed_by_an_opaque_piece_percent": 44, "daylight_through_a_10_nm_film_percent": 30, "width_of_hyperbolic_range_eV": 0.0, "absorption_of_a_small_sphere_in_water_um2_per_um3": {"400 to 700 nm": 18, "700 to 1350 nm": 5.4}, "mean_interband_ε2_from_800_to_2500_nm": 28}, "structure": {"cell": {"a": 7.799, "c": 4.11}, "sites": [["La", "3f", 0.4173, 0, 0], ["Pd", "1a", 0, 0, 0], ["Pt", "2d", "1/3", "2/3", 0.5], ["In", "3g", 0.7551, 0, 0.5]], "relaxed_in": "r²SCAN", "starting_structure": "a calculated one from the Open Quantum Materials Database"}, "ground_state": {"method": "r²SCAN", "program": "dft", "energy_above_hull_meV_per_atom": 0, "magnetic_order": "none"}, "notes_on_the_results": {"notes": ["The free electrons' plasma energy is 3.45 eV (2.9 across c and 4.4 along c). The plasmon is given for light polarised along c, where the crystal conducts best. That polarisation's ε₁ first rises through zero at 1.24 eV, but with an ε₂ of 18 that is too damped to count as a plasmon. The lowest zero that is sharp, or has little loss, is the plasmon at 12.17 eV.", "Up to 8 eV, the mean ε₂ of the transitions between bands has a local peak of 31 at 1.4 eV. For light polarised along c, the ε₂ of the transitions between bands is already over 1 at 0.3 eV, the lowest energy that is looked at, so no onset is given. A clear window, in which it stays under 1 just above the plasmon, is looked for only where the plasmon lies under 5 eV.", "At 633 nm, depending on the polarisation, it reflects 60% across c and 50% along c, a contrast of 10 points.", "The absorption of a small sphere of it in water has no strong, clear peak between 0.5 and 5 eV, but rises to 67 μm² per μm³ by 5 eV. The sphere's plasmon needs ε₁ near −3.5 and a small ε₂.", "From 3.57 eV to 4.11 eV, ε₁ is negative for one polarisation and positive for another, and that is the widest of several such stretches. But to count as hyperbolic it has to be larger in size than ε₂ in both, and no such range is 0.05 eV wide. Within that stretch it comes nearest at 3.68 eV, where ε is −0.63 + 11i across c and 1.1 + 14i along c."]}, "run_times": {"this_property": ["r²SCAN single point with independent-particle optics (9 atoms, 396 k-points, 177 bands, k·p interpolation between the k-points): 2.4 min on 4 vCPUs (AMD EPYC)."]}}